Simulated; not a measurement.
{"series": "The ions of MCp(OMe), in the gas", "what_changes": "the central atom, M", "about": "These values are gathered from the members' own records, and the series may have further members that aren't given here. A pair of members is compared in the methods that have both. The methods disagree on it if two put it in opposite orders, each by more than any stated margin, and it's otherwise too close to tell if one is within that margin. Signs are counted likewise. A percentage is null where the mean size is within the margin. Agreement between methods doesn't show that they're right.", "quantities": [{"quantity": "the vertical ionisation energy, in eV", "methods_and_checks": ["Single points in PySCF, in a triple-zeta basis with diffuse functions (quadruple zeta for CCSD(T)), on ωB97X-D3(BJ) structures, with a shared spin–orbit shift and, unless the value is vertical, zero-point energy. A member may never have been made. The check that follows covers only the members that are marked as within it. On 24 measured vertical ionisation energies of transition metals' compounds (d⁰ and d¹⁰ halides and oxides, metallocenes and two carbonyls), ωB97M-V is off by a mean of 0.22 eV (2.3%), which passes the limit of 5% that was set beforehand, as do its trends."], "members": [{"member": "TiCp(OMe)", "ωB97M-V": 6.06, "PBE0-D3(BJ)": 6.05, "r²SCAN-D4": 6.07, "B2GP-PLYP-D3(BJ)": 6.0, "CCSD(T)": 6.09}, {"member": "HfCp(OMe)", "note": "In ωB97M-V, HfCp(OMe) is a mixture of spins (⟨S²⟩ is 0.26, against 0.00 for a pure singlet), and no energy is corrected for that.", "ωB97M-V": 6.29, "PBE0-D3(BJ)": 6.18, "r²SCAN-D4": 6.37, "B2GP-PLYP-D3(BJ)": 6.1, "CCSD(T)": 6.23}, {"member": "MoCp(OMe)", "ωB97M-V": 6.19, "PBE0-D3(BJ)": 6.05, "r²SCAN-D4": 6.03, "B2GP-PLYP-D3(BJ)": 6.14, "CCSD(T)": 6.17}], "agreement": {"margin": 0.05, "all methods": {"on_each_member's_sign": {"agree": 3, "disagree": 0}, "on_each_pair's_order": {"agree": 1, "disagree": 0, "too_close_to_tell": 2}}, "PBE0-D3(BJ) against ωB97M-V": {"on_each_member's_sign": {"agree": 3, "disagree": 0}, "on_each_pair's_order": {"agree": 2, "disagree": 0, "too_close_to_tell": 1}, "mean_difference": -0.0867, "mean_absolute_difference_as_percent_of_the_mean_size": 1.4, "mean_absolute_difference_in_changes_between_members_as_percent_of_their_mean_size": 56.5}, "r²SCAN-D4 against ωB97M-V": {"on_each_member's_sign": {"agree": 3, "disagree": 0}, "on_each_pair's_order": {"agree": 2, "disagree": 0, "too_close_to_tell": 1}, "mean_difference": -0.0233, "mean_absolute_difference_as_percent_of_the_mean_size": 1.3, "mean_absolute_difference_in_changes_between_members_as_percent_of_their_mean_size": 104.3}, "B2GP-PLYP-D3(BJ) against ωB97M-V": {"on_each_member's_sign": {"agree": 3, "disagree": 0}, "on_each_pair's_order": {"agree": 2, "disagree": 0, "too_close_to_tell": 1}, "mean_difference": -0.1, "mean_absolute_difference_as_percent_of_the_mean_size": 1.6, "mean_absolute_difference_in_changes_between_members_as_percent_of_their_mean_size": 60.9}, "CCSD(T) against ωB97M-V": {"on_each_member's_sign": {"agree": 3, "disagree": 0}, "on_each_pair's_order": {"agree": 3, "disagree": 0}, "mean_difference": -0.0167, "mean_absolute_difference_as_percent_of_the_mean_size": 0.6, "mean_absolute_difference_in_changes_between_members_as_percent_of_their_mean_size": 39.1}}}, {"quantity": "the adiabatic ionisation energy, in eV", "methods_and_checks": ["Single points in PySCF, in a triple-zeta basis with diffuse functions (quadruple zeta for CCSD(T)), on ωB97X-D3(BJ) structures, with a shared spin–orbit shift and, unless the value is vertical, zero-point energy. A member may never have been made. Each ion has the lowest form that any start reached. Other isomers weren't searched for, and may lie lower. The check that follows covers only the members that are marked as within it. On 23 measured adiabatic ionisation energies of transition metals' compounds (small oxides, carbonyls, Cp compounds and three monofluorides), ωB97M-V is off by a mean of 0.22 eV (2.9%), which passes the limit of 5% that was set beforehand, as do its trends."], "members": [{"member": "TiCp(OMe)", "ωB97M-V": 5.95, "PBE0-D3(BJ)": 5.94, "r²SCAN-D4": 5.97, "B2GP-PLYP-D3(BJ)": 5.9, "CCSD(T)": 5.96}, {"member": "HfCp(OMe)", "note": "In ωB97M-V, HfCp(OMe) is a mixture of spins (⟨S²⟩ is 0.26, against 0.00 for a pure singlet), and no energy is corrected for that.", "ωB97M-V": 5.97, "PBE0-D3(BJ)": 5.78, "r²SCAN-D4": 5.77, "B2GP-PLYP-D3(BJ)": 5.82, "CCSD(T)": 5.95}, {"member": "MoCp(OMe)", "ωB97M-V": 6.01, "PBE0-D3(BJ)": 5.88, "r²SCAN-D4": 5.85, "B2GP-PLYP-D3(BJ)": 5.94, "CCSD(T)": 5.97}], "agreement": {"margin": 0.05, "all methods": {"on_each_member's_sign": {"agree": 3, "disagree": 0}, "on_each_pair's_order": {"agree": 0, "disagree": 1, "too_close_to_tell": 2}}, "PBE0-D3(BJ) against ωB97M-V": {"on_each_member's_sign": {"agree": 3, "disagree": 0}, "on_each_pair's_order": {"agree": 0, "disagree": 1, "too_close_to_tell": 2}, "mean_difference": -0.11, "mean_absolute_difference_as_percent_of_the_mean_size": 1.8, "mean_absolute_difference_in_changes_between_members_as_percent_of_their_mean_size": null}, "r²SCAN-D4 against ωB97M-V": {"on_each_member's_sign": {"agree": 3, "disagree": 0}, "on_each_pair's_order": {"agree": 0, "disagree": 1, "too_close_to_tell": 2}, "mean_difference": -0.113, "mean_absolute_difference_as_percent_of_the_mean_size": 2.1, "mean_absolute_difference_in_changes_between_members_as_percent_of_their_mean_size": null}, "B2GP-PLYP-D3(BJ) against ωB97M-V": {"on_each_member's_sign": {"agree": 3, "disagree": 0}, "on_each_pair's_order": {"agree": 0, "disagree": 0, "too_close_to_tell": 3}, "mean_difference": -0.09, "mean_absolute_difference_as_percent_of_the_mean_size": 1.5, "mean_absolute_difference_in_changes_between_members_as_percent_of_their_mean_size": null}, "CCSD(T) against ωB97M-V": {"on_each_member's_sign": {"agree": 3, "disagree": 0}, "on_each_pair's_order": {"agree": 0, "disagree": 0, "too_close_to_tell": 3}, "mean_difference": -0.0167, "mean_absolute_difference_as_percent_of_the_mean_size": 0.4, "mean_absolute_difference_in_changes_between_members_as_percent_of_their_mean_size": null}}}, {"quantity": "the adiabatic electron affinity, in eV", "methods_and_checks": ["Single points in PySCF, in a triple-zeta basis with diffuse functions (quadruple zeta for CCSD(T)), on ωB97X-D3(BJ) structures, with a shared spin–orbit shift and, unless the value is vertical, zero-point energy. A member may never have been made. Each ion has the lowest form that any start reached. Other isomers weren't searched for, and may lie lower. The check that follows covers only the members that are marked as within it. On 36 measured adiabatic electron affinities of transition metals' compounds (mostly oxides and carbonyls, with only two halides), ωB97M-V is off by a mean of 0.20 eV (9.8%), which passes the limit of 12% that was set beforehand, as do its trends."], "members": [{"member": "TiCp(OMe)", "note": "The lowest form found of TiCp(OMe)⁻ doesn't hold its electron in ωB97M-V."}, {"member": "HfCp(OMe)", "note": "In ωB97M-V, HfCp(OMe) is a mixture of spins (⟨S²⟩ is 0.26, against 0.00 for a pure singlet), and no energy is corrected for that. In the reference determinant of B2GP-PLYP-D3(BJ), HfCp(OMe)⁻ is a mixture of spins (⟨S²⟩ is 0.94, against 0.75 for a pure doublet), which makes B2GP-PLYP-D3(BJ) less sure.", "ωB97M-V": 0.2, "PBE0-D3(BJ)": 0.29, "r²SCAN-D4": 0.34, "B2GP-PLYP-D3(BJ)": 0.28, "CCSD(T)": 0.37}, {"member": "MoCp(OMe)", "note": "In the reference determinant of B2GP-PLYP-D3(BJ), MoCp(OMe)⁻ is a mixture of spins (⟨S²⟩ is 1.50, against 0.75 for a pure doublet), which makes B2GP-PLYP-D3(BJ) less sure. In B2GP-PLYP-D3(BJ), MoCp(OMe)⁻ slid away from the electronic state that it started in.", "ωB97M-V": 0.41, "PBE0-D3(BJ)": 0.3, "r²SCAN-D4": 0.36, "B2GP-PLYP-D3(BJ)": 0.08, "CCSD(T)": 0.57}], "agreement": {"margin": 0.05, "all methods": {"on_each_member's_sign": {"agree": 2, "disagree": 0}, "on_each_pair's_order": {"agree": 0, "disagree": 1}}, "PBE0-D3(BJ) against ωB97M-V": {"on_each_member's_sign": {"agree": 2, "disagree": 0}, "on_each_pair's_order": {"agree": 0, "disagree": 0, "too_close_to_tell": 1}, "mean_difference": -0.01, "mean_absolute_difference_as_percent_of_the_mean_size": 32.8, "mean_absolute_difference_in_changes_between_members_as_percent_of_their_mean_size": 95.2}, "r²SCAN-D4 against ωB97M-V": {"on_each_member's_sign": {"agree": 2, "disagree": 0}, "on_each_pair's_order": {"agree": 0, "disagree": 0, "too_close_to_tell": 1}, "mean_difference": 0.045, "mean_absolute_difference_as_percent_of_the_mean_size": 31.1, "mean_absolute_difference_in_changes_between_members_as_percent_of_their_mean_size": 90.5}, "B2GP-PLYP-D3(BJ) against ωB97M-V": {"on_each_member's_sign": {"agree": 2, "disagree": 0}, "on_each_pair's_order": {"agree": 0, "disagree": 1}, "mean_difference": -0.125, "mean_absolute_difference_as_percent_of_the_mean_size": 67.2, "mean_absolute_difference_in_changes_between_members_as_percent_of_their_mean_size": 195.2}, "CCSD(T) against ωB97M-V": {"on_each_member's_sign": {"agree": 2, "disagree": 0}, "on_each_pair's_order": {"agree": 1, "disagree": 0}, "mean_difference": 0.165, "mean_absolute_difference_as_percent_of_the_mean_size": 54.1, "mean_absolute_difference_in_changes_between_members_as_percent_of_their_mean_size": 4.8}}}, {"quantity": "the peak of the total cross section for ionisation by electrons, in Å²", "methods_and_checks": ["The binary-encounter-Bethe (BEB) model, on PySCF's Hartree–Fock orbitals with its threshold moved to DFT's ionisation energy, or on G₀W₀'s levels from ωB97X-D3(BJ). Both have core potentials beyond Ne. On 1 measured peak cross section of a transition metal's compound, BEB on Hartree–Fock's levels is off by 0.30 Å² (2.0%), but that is too few to judge."], "members": [{"member": "TiCp(OMe)", "BEB on Hartree–Fock's levels": 19.0, "BEB on G₀W₀'s levels": 21.7}, {"member": "HfCp(OMe)", "note": "In ωB97M-V, HfCp(OMe) is a mixture of spins (⟨S²⟩ is 0.26, against 0.00 for a pure singlet), and no energy is corrected for that.", "BEB on Hartree–Fock's levels": 20.6, "BEB on G₀W₀'s levels": 23.2}, {"member": "MoCp(OMe)", "BEB on Hartree–Fock's levels": 20.8, "BEB on G₀W₀'s levels": 24.6}], "agreement": {"BEB on G₀W₀'s levels against BEB on Hartree–Fock's levels": {"on_each_member's_sign": {"agree": 3, "disagree": 0}, "on_each_pair's_order": {"agree": 3, "disagree": 0}, "mean_difference": 3.03, "mean_absolute_difference_as_percent_of_the_mean_size": 15.1, "mean_absolute_difference_in_changes_between_members_as_percent_of_their_mean_size": 66.7}}}, {"quantity": "the mean static electronic polarisability, in Å³", "methods_and_checks": ["ωB97M-V without its VV10 term, in PySCF, with all electrons in x2c-TZVPPall and diffuse functions. The polarisability is the electronic part alone, from the dipole in small static fields. The check that follows covers only the members that are marked as within it. On 16 measured polarisabilities (of hydrides, halides, three metallocenes and OsO4), ωB97M-V is off by a mean of 0.31 Å³ (3.6%), which passes the limit of 6% that was set beforehand, as do its trends."], "members": [{"member": "TiCp(OMe)", "ωB97M-V": 16.1}, {"member": "HfCp(OMe)", "note": "In ωB97M-V, HfCp(OMe) is a mixture of spins (⟨S²⟩ is 0.26, against 0.00 for a pure singlet), and no energy is corrected for that.", "ωB97M-V": 19.6}, {"member": "MoCp(OMe)", "ωB97M-V": 16.6}]}]}